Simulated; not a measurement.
{"formula": "HfMnSb2", "space_group": "P-3m1", "property": "magnetocrystalline anisotropy and orbital moments", "method": {"name": "r²SCAN with spin–orbit coupling, in the projected form, by second variation, summed by tetrahedra", "program": "dft", "known_error": "On 20 ferromagnetic metals in our tests, given their measured structures and orders, it had the measured easy direction for 16 and the anisotropy constant within a factor of two for 10, but another order can reverse its sign. r²SCAN has no unique form for spins that can tilt. On 60 random magnets with small cells, in the DFT code but with smearing, older PAW data and coarser k-meshes, the spin–orbit part in its multicollinear form, which we trust less, differed from the projected form's by a median of 21%, and had the other sign for 6. In the projected form, second variation came within 10% of self-consistent runs for 56 of the 58 of those that had both."}, "notes": ["These values belong to the calculated collinear order, which may well not be the real one, and another order would have others.", "With so heavy an element, second variation can be a third off a self-consistent result.", "The anisotropy is for 0 K, and includes the dipolar energy. We haven't tested the orbital moments against measurements.", "The remaining notes are on the crystal's structure and ground state.", "r²SCAN can give a metal moments that are too large, or that the real one lacks, and can choose the wrong order."], "values": {"anisotropy_constant_MJ_per_m3": -3.69, "anisotropy_energy_meV_per_magnetic_atom": -2.2, "easy_plane_at_right_angles_to": "c", "direction_is_clear_of_the_k_point_error": true, "field_that_turns_it_out_of_the_plane_T": 17, "spin_magnetisation_T": 0.53, "orbital_moments_μB": {"spins along c": {"Hf": -0.033, "Mn": 0.019, "Sb": 0.009}, "spins along a": {"Hf": -0.022, "Mn": 0.046, "Sb": 0.012}}}, "structure": {"cell": {"a": 4.076, "c": 6.514}, "sites": [["Hf", "1a", 0, 0, 0], ["Mn", "1b", 0, 0, 0.5], ["Sb", "2d", "1/3", "2/3", 0.2636]], "relaxed_in": "r²SCAN", "starting_structure": "a calculated one from the Materials Cloud three-dimensional crystals database, as copied in the data set Massive Atomic Diversity"}, "ground_state": {"method": "r²SCAN", "program": "dft", "energy_above_hull_meV_per_atom": 0, "magnetic_order": "ferromagnetic"}, "notes_on_the_results": {"notes": ["Spin–orbit coupling is added to the collinear state by second variation. In r²SCAN the spin moments within atomic spheres are Hf 0.12, Mn 4.08, Sb −0.05 μB.", "The spins lie in the plane at right angles to c. Along c they cost 2.16 meV per magnetic atom more, so K = −3.69 MJ/m³, to within about 0.12 from the k-points and how they are summed.", "In meV per magnetic atom, the energy along a less that along c is made of −2.03 from spin–orbit coupling in second variation with smearing, −0.09 from removing the smearing and −0.04 from the dipolar fields between the atoms (without a sample's shape). Half the change in each element's spin–orbit energy is Hf −0.97, Mn −0.08, Sb −0.94. That splits what two elements cause together equally between them, and would add up to the first part if second order were exact.", "Orbital moments are means over a site's atoms, projected on orthogonalised (Löwdin) atomic orbitals, in second variation, and positive where parallel to the atom's spin.", "As a magnet it has no easy axis, and so no magnetic hardness.", "The dipolar part is summed over the spin density of the run without spin–orbit coupling. It leaves out each atom's field on itself, taking an atom to be all the points that lie nearest to it. With touching spheres as the atoms, it would be −0.05 meV per magnetic atom, in place of −0.04.", "In its projected form, r²SCAN sees the spin density only along the direction that is being tested, so a tilt of the spins away from that direction has no exchange field.", "The finest k-mesh has 3,600 points. The directions' energies are summed on it by tetrahedra, which have no smearing but converge more slowly with the k-mesh. The density, the spin and orbital moments and the elements' shares have a Gaussian smearing of 0.1 eV. The PAW data and the cutoff, of 528 eV, are the defaults of the DFT code."]}, "run_times": {"this_property": ["r²SCAN single point (4 atoms, 450 k-points, spin-polarised): 22 s on 4 vCPUs (Intel Xeon).", "NumPy and SciPy, dipolar sum over the spin density: 2 s on 4 vCPUs (Intel Xeon).", "r²SCAN single point with force-theorem magnetic anisotropy, continued from the converged state (4 atoms, 450 k-points, 3,600-point k-mesh for the non-self-consistent bands, spin-polarised): 2.4 min on 4 vCPUs (Intel Xeon).", "Together these used 11 vCPU-minutes."]}}